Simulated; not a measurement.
{"material": "amorphous Al₅₆Si₂₃Ca₂₁ oxide", "nominal_atomic_percent": {"Al": 22.31, "Ca": 8.37, "O": 60.16, "Si": 9.16}, "how_its_cells_were_made": "The learned potential PET-MAD-S 1.6 cooled 6 melts of about 98 atoms (starting temperature 3500 to 4300 K) at 78 to 95 K/ps, with its pressure corrected to DFT's, to 45% of their starting temperature, and then to 300 K in a few ps. VASP, in r²SCAN+rVV10 without spin, then relaxed each glass's atoms and volume at 0 K. Springs kept the hot anions from pairing. So fast a quench leaves more disorder than a real glass has, and the composition may really crystallise or unmix.", "cell": "Number 3 of 6. One cell's values scatter about the glass's.", "atoms_in_the_cell": {"Al": 22, "Ca": 9, "O": 60, "Si": 9}, "structure": {"method": "A learned potential's quench, last relaxed in r²SCAN+rVV10 by our DFT code.", "cubic_cell_side_angstrom": 10.862, "positions_angstrom": {"Al": [[4.9, 3.04, 2.38], [7.04, 1.71, 4.69], [6.19, 5.38, 5.93], [4.6, 9.39, 2.15], [2.35, 8.04, 3.97], [2.46, 9.73, 0.79], [0.19, 3.72, 7.63], [5.45, 3.14, 10.03], [6.73, 9.56, 4.36], [0.23, 0.1, 10.0], [9.47, 1.5, 7.55], [2.85, 3.27, 6.05], [10.06, 9.51, 8.12], [2.75, 7.78, 9.18], [8.29, 10.69, 2.56], [7.2, 10.06, 7.36], [5.18, 5.78, 8.8], [1.15, 5.99, 6.96], [7.07, 7.76, 1.84], [10.07, 8.0, 2.75], [9.38, 7.99, 10.62], [7.24, 1.92, 1.4]], "Ca": [[0.5, 5.91, 10.42], [3.79, 0.56, 8.94], [8.58, 6.64, 7.5], [6.16, 9.59, 10.49], [2.0, 2.04, 1.01], [4.92, 8.23, 7.01], [8.09, 5.15, 0.26], [3.63, 6.56, 1.19], [3.81, 0.74, 4.38]], "O": [[6.04, 4.82, 9.98], [8.82, 1.73, 2.43], [10.67, 2.25, 6.45], [3.51, 2.05, 2.57], [7.78, 8.24, 0.33], [1.93, 0.05, 10.33], [9.66, 2.88, 8.68], [0.19, 0.28, 4.49], [0.29, 9.0, 6.88], [10.54, 0.34, 8.33], [9.25, 6.57, 9.64], [5.18, 9.94, 3.67], [10.35, 9.32, 9.91], [1.36, 3.54, 8.99], [4.44, 7.31, 9.23], [2.27, 8.17, 10.8], [1.61, 6.65, 8.51], [2.79, 9.01, 7.82], [2.58, 4.98, 10.83], [3.0, 8.76, 2.44], [8.49, 2.65, 4.92], [2.07, 1.9, 5.25], [8.07, 0.68, 7.12], [10.29, 7.4, 1.16], [8.09, 2.68, 10.84], [4.67, 4.82, 2.57], [1.46, 10.79, 2.05], [5.83, 2.12, 8.63], [7.69, 5.58, 5.08], [5.71, 10.03, 8.33], [7.46, 6.16, 2.36], [9.88, 9.89, 2.44], [0.01, 2.76, 3.8], [4.18, 10.28, 0.68], [6.22, 6.3, 7.45], [8.45, 8.94, 7.99], [10.54, 1.51, 10.85], [5.0, 6.25, 4.97], [6.03, 3.76, 6.51], [6.34, 2.34, 3.18], [7.7, 8.84, 3.06], [10.39, 5.34, 7.29], [8.95, 4.34, 2.96], [3.8, 2.23, 7.11], [2.85, 6.4, 3.49], [1.6, 4.33, 6.55], [2.65, 9.4, 5.23], [5.76, 1.32, 5.84], [7.2, 0.15, 1.23], [7.69, 0.15, 4.2], [3.64, 2.72, 10.07], [0.69, 8.66, 3.58], [5.73, 2.7, 0.83], [6.67, 9.06, 5.98], [3.72, 4.03, 4.8], [1.85, 7.22, 5.86], [9.59, 6.79, 3.86], [3.82, 4.72, 8.42], [10.18, 4.14, 0.15], [5.42, 8.0, 1.5]], "Si": [[2.81, 4.05, 9.52], [8.4, 5.73, 3.64], [9.26, 2.87, 3.53], [0.5, 1.81, 5.01], [1.83, 8.75, 6.51], [4.03, 5.38, 3.98], [9.65, 2.79, 10.38], [0.45, 10.25, 3.16], [5.44, 2.39, 7.06]]}}, "density": {"method": "The volume that VASP's r²SCAN+rVV10 gave after the learned potential's quench.", "known_error": "It was 4% from the measured density (root mean square) in 45 oxide glasses and dense films.", "g_per_cm3": 2.81}, "thermal_conductivity": {"method": "Calculated by the harmonic theory of Allen and Feldman, in r²SCAN+rVV10 without spin, by our plane-wave PAW DFT code. That relaxed the cell's atoms again at its volume, to 0.003 eV/Å, and found its force constants by perturbation theory, at 500 eV and Γ. They were interpolated to 4×4×4 wavevectors, with the long-ranged forces of the Born charges. A mode's diffusivity sums its couplings to the others by the heat flux, and we gave that sum's delta function a Gaussian's standard deviation of 1.4 meV, which is four spacings of the lower half of the modes. The modes have Bose–Einstein statistics, and the structure is frozen at every temperature. Anharmonicity, the long free paths of sound waves, any electrons' heat and a film's interfaces are left out.", "known_error": "It usually reads low, and it failed its check on films. For about 55 bulk oxide glasses at room temperature, it gave a median 0.8 of the measured value, and 0.65 to 1.1 for eight in ten. About a quarter of those were measured as diffusivities, which we multiplied by our own heat capacities. For 19 oxide and nitride films the median was 0.8 too, but that range was 0.5 to 1.6, and it predicted the changes between one laboratory's films no better than assuming none. In–Zn and In–Ga–Zn oxides read 0.45 to 0.75, and no oxide of Hf or Zr could be checked. Other temperatures are nearly unchecked, and the cold values can be much lower still, as Si₃N₄'s was at 100 K.", "at_300_k_w_per_m_k": 1.04, "along_x_y_and_z_at_300_k_w_per_m_k": [1.06, 1.02, 1.03], "by_temperature_w_per_m_k": {"100 K": 0.489, "150 K": 0.706, "200 K": 0.856, "250 K": 0.961, "300 K": 1.04, "400 K": 1.14, "500 K": 1.19, "600 K": 1.23}}, "dielectric_response": {"method": "Perturbation theory in r²SCAN+rVV10 by our DFT code, on a shifted 2×2×2 mesh, with the ions' part from the harmonic modes at Γ. One soft mode can dominate that part in a cell.", "known_error": "These weren't themselves checked against measurements. In 356 oxide cells both constants were a median 2% above those of a method in VASP, whose static constant erred by about 25% against measured oxides. That one was 1.6 to 1.8 times too high for five of nine films with much La or Zr, and only 0.4 to 0.6 of the four highest measured constants, those of Nb₂O₅, SrTa₂O₆, LaLuO₃ and a bismuth borate.", "electronic_dielectric_constant": 2.64, "static_dielectric_constant": 8.73, "mean_born_charges_e": {"Al": 2.61, "Ca": 2.36, "O": -1.77, "Si": 3.08}}, "run_times": ["r²SCAN+rVV10 relaxation, perturbation theory with a field and Allen–Feldman sums in our DFT code (100 atoms): 358 s on 16 vCPUs (AMD EPYC)."]}